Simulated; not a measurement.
{"formula": "Y2Pd2Si3", "space_group": "Cmcm", "property": "optical response and colour of a metal", "method": {"name": "r²SCAN", "program": "dft", "known_error": "In our tests on 21 metals, its reflectance near 633 nm missed the measured one by 4 percentage points in the median, but by 19 to 28 in copper, TiN and AuAl₂, and in an earlier test by 38 in VN."}, "notes": ["The spectrum is that of independent particles, without local fields or spin–orbit coupling. The free electrons' damping isn't calculated, but taken as 0.1 eV. The transitions between bands are smeared by 0.1 eV, and their lifetimes, which would smooth peaks and dips, are left out.", "A reflectance is a flat surface's at normal incidence, and the colour is that of its mirror reflection in daylight. They and ε are means over polarisations. The film is free-standing and has that mean ε, and the sunlight is AM1.5G. The sphere is far smaller than the wavelength, and a value for a range is a mean over photon energy.", "The lowest plasmon is taken as the first energy at which ε₁ rises through zero with an ε₂ under 2, or under 5 if that zero is sharp. The strongest peak of energy loss can lie far higher. Over 8 eV ε₁ often grazes zero, so the plasmon can be many eV wide, and another zero could have counted. Its energy hasn't been tested against measurement."], "values": {"unscreened_plasma_energy_of_free_electrons_eV": 2.68, "least_unscreened_plasma_energy_over_polarisations_eV": 2.1, "polarisation_of_plasmon_and_onset": "along a", "lowest_plasmon_eV": 16.03, "interband_onset_eV": null, "reflectance_percent": {"450 nm": 45, "550 nm": 48, "633 nm": 49, "650 nm": 49}, "permittivity_at_633_nm": {"ε1": 4.6, "ε2": 19}, "interband_ε2": {"0.5 eV": 42, "0.75 eV": 22, "1 eV": 23, "1.25 eV": 23, "1.5 eV": 21, "2 eV": 19, "3 eV": 14, "5 eV": 8.8}, "colour_CIELAB": {"L*": 75, "a*": 0, "b*": 3, "C*": 3}, "sunlight_absorbed_by_an_opaque_piece_percent": 49, "daylight_through_a_10_nm_film_percent": 26, "width_of_hyperbolic_range_eV": 0.0, "absorption_of_a_small_sphere_in_water_um2_per_um3": {"400 to 700 nm": 14, "700 to 1350 nm": 5.4}, "mean_interband_ε2_from_800_to_2500_nm": 24}, "structure": {"cell": {"a": 4.155, "b": 17.666, "c": 6.881}, "sites": [["Y", "4c", 0, 0.0543, 0.25], ["Y", "4c", 0, 0.8457, 0.25], ["Pd", "8f", 0, 0.3077, 0.5486], ["Si", "4c", 0, 0.2248, 0.25], ["Si", "8f", 0, 0.44, 0.0727]], "relaxed_in": "r²SCAN", "starting_structure": "a calculated one from the Alexandria database"}, "ground_state": {"method": "r²SCAN", "program": "dft", "energy_above_hull_meV_per_atom": 30, "magnetic_order": "none"}, "notes_on_the_results": {"notes": ["The free electrons' plasma energy is 2.68 eV (3.5 along a, 2.2 along b and 2.1 along c). The plasmon is given for light polarised along a, where the crystal conducts best. That polarisation's ε₁ first rises through zero at 1.75 eV, but with an ε₂ of 12 that is too damped to count as a plasmon. The lowest zero that is sharp, or has little loss, is the plasmon at 16.03 eV.", "For light polarised along a, the ε₂ of the transitions between bands is already over 1 at 0.3 eV, the lowest energy that is looked at, so no onset is given. A clear window, in which it stays under 1 just above the plasmon, is looked for only where the plasmon lies under 5 eV.", "At 633 nm, by axis, ε is 2.4 + 13i along a, 7.1 + 18i along b and 4.2 + 26i along c. Depending on the polarisation, it reflects 43% along a, 47% along b and 56% along c, a contrast of 12 points by the unrounded values.", "The absorption of a small sphere of it in water has no strong, clear peak between 0.5 and 5 eV, but rises to 53 μm² per μm³ by 5 eV. The sphere's plasmon needs ε₁ near −3.5 and a small ε₂.", "From 3.49 eV to 5.25 eV, ε₁ is negative for one polarisation and positive for another, and that is the widest of several such stretches. But to count as hyperbolic it has to be larger in size than ε₂ in both, and no such range is 0.05 eV wide. Within that stretch it comes nearest at 3.85 eV, where ε is 0.91 + 12i along a, −2.6 + 14i along b and 2.0 + 11i along c."]}, "run_times": {"this_property": ["r²SCAN single point with independent-particle optics (14 atoms, 240 k-points, 120-point k-mesh for the optics, 185 bands, k·p interpolation between the k-points): 2.0 min on 4 vCPUs (AMD EPYC)."]}}